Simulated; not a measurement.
{"formula": "Fr2TlAlCl6", "space_group": "Fm-3m", "property": "relaxed structure and formation energy", "method": {"name": "r²SCAN+rVV10", "program": "our DFT code", "known_error": "On compounds with a large volume per atom in our tests, it missed measured formation enthalpies by 0.06 eV per atom and volumes by 1.7% on average."}, "notes": ["A learned potential took the relaxation's first steps, and DFT finished it. No distortion of lower symmetry was looked for, except any that an order of spins or orbitals brings, so the crystal may be unstable against one.", "The values with spin–orbit coupling rest on a further run, with no atom moved. All the others leave it out. In our tests on six compounds, our DFT code and VASP differed by 0.01 eV per atom on average in the coupling's effect on the formation energy.", "The hull is built from a list of measured and predicted phases of these elements, in the same method. Most of those were relaxed by a learned potential and then loosely by DFT, which in a few left the potential's cell as it was.", "Our list of phases has no other structure of this formula, so none was compared.", "Nearly all the compounds of Fr from which the hull is built are copies of like elements' compounds, so a missing competing phase is likelier than usual.", "Francium has no stable isotope, so this crystal is radioactive.", "Without spin–orbit coupling, the gap in r²SCAN+rVV10 of a halide of Tl or Pb is typically about 10% too narrow.", "With spin–orbit coupling a gap in r²SCAN+rVV10 is usually too narrow, so it needn't be nearer the real one than the gap without."], "structure": {"cell": {"a": 10.713}, "sites": [["Fr", "8c", 0.25, 0.25, 0.25], ["Tl", "4a", 0, 0, 0], ["Al", "4b", 0.5, 0.5, 0.5], ["Cl", "24e", 0.2823, 0, 0]], "relaxed_in": "r²SCAN+rVV10", "before_relaxation": {"source": "a guess, made by putting other elements into another crystal's structure, with its cell estimated from like compounds, by learned potentials and a fit to DFT's volumes", "space_group": "Fm-3m", "cell": {"a": 10.896}, "sites": [["Fr", "8c", 0.25, 0.25, 0.25], ["Tl", "4a", 0, 0, 0], ["Al", "4b", 0.5, 0.5, 0.5], ["Cl", "24e", 0.2831, 0, 0]]}}, "values": {"formation_energy_eV_per_atom": -1.961, "energy_above_hull_meV_per_atom": 9, "band_gap_eV": 4.19, "gap_is_direct": false, "least_direct_gap_eV": 4.59, "density_g_per_cm3": 4.81, "volume_Å3_per_atom": 30.74, "magnetic_order": "none", "formation_energy_with_spin_orbit_eV_per_atom": -1.942, "band_gap_with_spin_orbit_eV": 3.99, "least_direct_gap_with_spin_orbit_eV": 4.39, "dimensions_of_bonding": 3, "is_polar": false, "nearest_neighbours_Å": {"Al–Cl": 2.33, "Tl–Cl": 3.02, "Fr–Cl": 3.8}, "neighbours": {"Fr": "12 Cl at 3.80 Å [FrCl₁₂ cuboctahedron]", "Tl": "6 Cl at 3.02 Å [TlCl₆ octahedron]", "Al": "6 Cl at 2.33 Å [AlCl₆ octahedron]", "Cl": "1 Al at 2.33 Å, 1 Tl at 3.02 Å (Al–Cl–Tl 180°) and 4 Fr at 3.80 Å"}, "lowest_mixture_of_other_formulas": [{"formula": "FrAlCl4", "space_group": "Pnma", "share_of_atoms": 0.6, "formation_energy_eV_per_atom": -2.123, "structure_is_by_analogy": true}, {"formula": "FrCl", "space_group": "Pm-3m", "share_of_atoms": 0.2, "formation_energy_eV_per_atom": -2.266, "structure_is_by_analogy": true}, {"formula": "TlCl", "space_group": "Pm-3m", "share_of_atoms": 0.2, "formation_energy_eV_per_atom": -1.214, "structure_is_from": "the Materials Project"}], "energy_above_that_mixture_meV_per_atom": 9}, "notes_on_the_results": {"notes": ["Through its 6 Cl, Tl shares corners with 6 Al. Through its 6 Cl, Al shares corners with 6 Tl. That count leaves out Fr.", "The formation energy is relative to bcc Fr (a calculated form, as the solid has never been made), hcp Tl, fcc Al and Cl₂ molecules.", "The relaxed crystal is itself among the listed phases, one built by analogy with a form of Cs₂TlAlCl₆.", "No moments survive from a start with parallel spins.", "The band gap is indirect, from X to L. The least direct gap lies at L."]}, "run_times": {"relaxation_and_ground_state": ["The learned potential PET-MAD, first guess at the structure, which DFT may not use (10 atoms): 9 s on 4 vCPUs (Intel Xeon).", "Our DFT code, r²SCAN+rVV10 single point, 2 runs (10 atoms, 3×3×3 k-mesh): 14 s and 39 s (spin-polarised) on 4 vCPUs (Intel Xeon).", "Our DFT code, r²SCAN+rVV10 relaxation (10 atoms, 3×3×3 k-mesh, 5 steps): 52 s on 4 vCPUs (Intel Xeon).", "Our DFT code, r²SCAN+rVV10 relaxation (10 atoms, 5×5×5 k-mesh, 2 steps): 15 s on 16 vCPUs (Intel Xeon).", "Our DFT code, r²SCAN+rVV10 single point with band energies, 2 runs (10 atoms, 3×3×3 k-mesh): 13 s (bands at 6 k-points) and 16 s (bands at 22 k-points) on 4 vCPUs (Intel Xeon).", "Our DFT code, r²SCAN+rVV10+SOC single point with band energies, 2 runs (10 atoms, 3×3×3 k-mesh): 15 s (bands at 8 k-points) and 54 s (with a search for the band edges over many further k-points) on 16 vCPUs (AMD EPYC).", "Together these used 32 vCPU-minutes."]}}